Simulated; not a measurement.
{"formula": "Cu2Au6Al", "space_group": "Fmmm", "property": "Mössbauer parameters", "of": {"nucleus": "197Au"}, "method": {"name": "r²SCAN", "program": "dft", "known_error": "Those of linear gold(I) were 11 to 38% too small, and those of square-planar gold(III) up to 1.9 mm/s off, most of all where the measured one is near zero."}, "notes": ["Spin–orbit coupling is left out, which can move the gradients at and beside Au. In our tests it moved some heavy elements' by next to nothing, and Bi's in Bi₂Se₃ by over half."], "caution": "The crystal's structure or ground state is in some doubt; see the notes after the results.", "values": {"sites": {"Au1": {"isomer_shift_mm_per_s": null, "quadrupole_splitting_mm_per_s": -0.84, "Vzz_1e21_V_per_m2": -7.2, "asymmetry": 0.8, "Vzz_axis": "along c"}, "Au2": {"isomer_shift_mm_per_s": null, "quadrupole_splitting_mm_per_s": 0.64, "Vzz_1e21_V_per_m2": 5.79, "asymmetry": 0.55, "Vzz_axis": "at 80° to its shortest bond (to Cu)"}}}, "structure": {"cell": {"a": 4.151, "b": 11.223, "c": 12.244}, "sites": [["Cu", "8i", 0, 0, 0.3293], ["Au", "8h", 0, 0.3502, 0], ["Au", "16m", 0, 0.1548, 0.1655], ["Al", "4a", 0, 0, 0]], "relaxed_in": "r²SCAN", "starting_structure": "a guess, made by putting other elements into another crystal's structure, and relaxing or resizing it with learned potentials"}, "ground_state": {"method": "r²SCAN", "program": "dft", "energy_above_hull_meV_per_atom": 0, "magnetic_order": "none"}, "notes_on_the_results": {"notes": ["The parameters are for atoms at rest. Velocities are for the γ ray of 77.3 keV. The splitting has the sign of eQVzz, for the ground level's tabulated quadrupole moment Q of +547 mb (Stone, IAEA, INDC(NDS)-0833, 2021). A site's number counts its element's sites in the structure's order.", "At Au1 the isomer shift comes out as +1.23 mm/s.", "At Au2 the isomer shift comes out as +0.90 mm/s.", "By Löwdin's projections in the DFT code, Au1's d orbitals hold 9.72 electrons, and dxy + dx²−y² − (dxz + dyz)/2 − dz² is −0.03, with z along the axis of Vzz; Au2's d orbitals hold 9.74 electrons, and dxy + dx²−y² − (dxz + dyz)/2 − dz² is +0.03, with z along the axis of Vzz. These counts move charge from anions to cations, so they compare only between sites with like neighbours, and to about 0.03 electron. A positive imbalance makes Vzz more positive, but uneven p orbitals, which aren't counted, often outweigh it.", "The isomer shift is against a source in Pt, from the density at the nucleus by a straight line that is fitted to the measured shifts of 12 sites. It misses those by nearly a fifth of their range, so the shift isn't given as a value.", "The remaining notes are on the crystal's structure and ground state.", "Learned potentials relaxed some other structures of this formula and put them higher, and DFT didn't calculate them, so one may still be lower."]}, "run_times": {"this_property": ["r²SCAN single point with electric field gradients (9 atoms, 3,000 k-points): 42 s on 16 vCPUs (Intel Xeon).", "r²SCAN single point with electric field gradients on a coarser k-mesh as a check (9 atoms, 1,296 k-points): 58 s on 4 vCPUs (Intel Xeon).", "r²SCAN single point (9 atoms, 648 k-points): 39 s on 4 vCPUs (AMD EPYC).", "Together these used 18 vCPU-minutes."]}}